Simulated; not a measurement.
{"formula": "Fe2Pt3Cu", "space_group": "P4/mmm", "property": "magnetic moments under pressure", "method": {"name": "r²SCAN, from cells of slightly less and more volume with the shape and atoms relaxed, at 0 K", "program": "dft", "known_error": "In our tests of r²SCAN on three strongly magnetic metals, the net moment's fall with pressure was within 12% of the measured one in two of them, but three times too small in YFe₂, and in 29 crystals whose d ln m/d ln V was 1 or more, another meta-GGA found no magnetic order in half, and typically differed by a factor of two in the rest."}, "notes": ["The values leave out spin–orbit coupling.", "The remaining notes are on the crystal's structure and ground state.", "r²SCAN puts the magnetic metals Cr, Fe and Co too low in energy beside many of their compounds, so one that has been made can seem unstable, most of all where that element is among its competing phases.", "r²SCAN can give a metal moments that are too large, or that the real one lacks, and can choose the wrong order."], "values": {"log_moment_slope_with_log_volume": 0.41, "hydrostatic_bulk_modulus_GPa": 214}, "structure": {"cell": {"a": 2.749, "c": 10.928}, "sites": [["Fe", "2g", 0, 0, 0.1696], ["Pt", "1c", 0.5, 0.5, 0], ["Pt", "2h", 0.5, 0.5, 0.3343], ["Cu", "1b", 0, 0, 0.5]], "relaxed_in": "r²SCAN", "starting_structure": "a calculated one from the Alexandria database"}, "ground_state": {"method": "r²SCAN", "program": "dft", "energy_above_hull_meV_per_atom": 30, "magnetic_order": "ferromagnetic"}, "notes_on_the_results": {"notes": ["With 2% less and more volume (steps of 0.02 in ln V), and the shape and atoms relaxed, in the same magnetic order, the pressure changes by +4.50 and −4.08 GPa, which is a bulk modulus of 214 GPa. Each 1% of volume changes a by 0.32% and c by 0.36%.", "The integral of the spin density's size, which is 1.36 μB per atom, changes by −0.85% when squeezed and by +0.78% when stretched, so d ln m/d ln V is 0.41. The net moment changes by −0.060 and +0.053 μB per formula unit."]}, "run_times": {"this_property": ["r²SCAN relaxation in a fixed cell, 5 runs (6 atoms, 1,014 k-points, spin-polarised): from 10 s (1 step) to 16 s (4 steps) on 16 vCPUs (AMD EPYC), summing to 70 s."]}}